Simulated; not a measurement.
{"material": "monolayer α-In₂Se₃ (tetrahedral In down) on In(001)", "family": "contacts to monolayer semiconductors", "design": {"channel": "tetra-down-In2Se3", "contact": "In", "face": "(001)"}, "system": "monolayer α-In₂Se₃ (tetrahedral In down) on In(001)", "channel": "α-In₂Se₃ (tetrahedral In down)", "contact": "In", "contact_structure": "body-centred tetragonal", "contact_face": "(001)", "method": "One unstrained sheet on a slab of the contact, relaxed in r²SCAN+rVV10 by our DFT code, with 0.1 eV of Gaussian smearing, from a structure that the learned potential PET-MAD had chosen and relaxed. The free sheet's HSE06 band edges, with spin–orbit shifts from r²SCAN in VASP, are placed by the electrostatic potential at the sheet's innermost atoms. The values are the cells' weighted mean.", "check_against_measurements": {"summary": "Against published spectra of 18 monolayers on clean conductors (such as those of Bruix et al.), hole barriers were 0.20 eV off (root mean square, and 0.64 at worst), and the change from one channel to another 0.13 eV off, while three monolayer transistors' electron barriers (Xing et al. and Liu et al.) were 0.16 to 0.63 eV under the calculated ones. The change from one contact to another is much less sure: in those spectra it was 0.23 eV off, no better than predicting no change (0.20), and in devices, mostly of thicker flakes that were calculated as one sheet, it was 0.34 eV off against 0.42, a gain that rests on one laboratory's series, with only 5 of 14 large calculated changes measured at half their size or more. One more measured contact gave no result, as its relaxation didn't settle. A later comparison, with one spectrum each of MoSSe, WSSe, PtTe₂, phosphorene, arsenene and PbI₂ (such as that of Sakano et al.), was worse: their hole barriers were 0.38 eV off (0.73 for phosphorene), and a change of channel 0.41 eV, against 0.73 for predicting none. Beyond those, only the dichalcogenides of Mo and W, PtSe₂, InSe and GaSe were compared. The other properties, the metallic compounds and most of the other contacts weren't.", "properties": {"electron barrier": {"bar": "missed, with an error of 0.23 eV in a change of contact in spectra, against 0.20 for predicting no change, though it met the bar in devices and, over all the spectra, for a change of channel", "least_change_taken_as_resolved": "0.45 eV"}, "hole barrier": {"bar": "missed, with an error of 0.23 eV in a change of contact in spectra, against 0.20 for predicting no change, though it met the bar in devices and, over all the spectra, for a change of channel", "least_change_taken_as_resolved": "0.45 eV"}}, "failed": {"a barrier's change between two contacts, against spectra": "an error in a change of 0.23 eV, against a bar of 0.40 and 0.20 for predicting no change, though it beat that against devices"}}, "limits": "This is an ideal, clean and static contact to an undoped sheet, unlike a metal that is evaporated straight onto one. The free sheet's edges are moved rigidly, which leaves out the contact's screening of the gap and the mixing of their states. Barriers read from transistors can be far lower. Only pure Fe, Co and Ni have spin, and no charge density wave is looked for, though a contact's free top layer can relax into one. The sheet can shift one thin slab's work function by up to about 0.3 eV.", "notes": ["its edges are moved with the potential at its middle, so once carriers enter a band that lies on one side, the barriers can be off by about 0.3 eV"], "definitions": "The electron barrier is the sheet's conduction edge less the Fermi level, and the hole barrier the Fermi level less its valence edge. The spacing is between the two facing planes of atoms. The work of separation parts the two without letting either relax.", "free_sheet": {"structure": "α", "lattice_A": [4.028, 4.028], "ionisation_energy_eV": 5.498, "electron_affinity_eV": 3.96}, "values": {"electron_barrier_eV": 0.129, "hole_barrier_eV": 1.409, "work_function_of_slab_underside_eV": 3.997, "vacuum_level_change_on_adding_sheet_eV": 1.47, "rigid_work_of_separation_J_per_m2": 0.303, "spacing_between_outer_planes_A": 3.336}, "cells": [{"contact_thickness": "4 planes", "contact_strains": [0.012, -0.0202], "area_A2": 224.8, "weight": 0.5, "values": {"electron_barrier_eV": 0.093, "hole_barrier_eV": 1.444, "work_function_of_slab_underside_eV": 3.99, "vacuum_level_change_on_adding_sheet_eV": 1.439, "rigid_work_of_separation_J_per_m2": 0.294, "spacing_between_outer_planes_A": 3.357}, "largest_force_eV_per_A": 0.024, "structure_from_learned_potential": {"cell_A": [[-4.028, 13.953, 0.0], [-16.111, 0.0, 0.0], [0.0, 0.0, 31.569]], "symbols": ["Se", "In", "Se", "In", "Se", "Se", "In", "Se", "In", "Se", "Se", "In", "Se", "In", "Se", "Se", "In", "Se", "In", "Se", "Se", "In", "Se", "In", "Se", "Se", "In", "Se", "In", "Se", "Se", "In", "Se", "In", "Se", "Se", "In", "Se", "In", "Se", "Se", "In", "Se", "In", "Se", "Se", "In", "Se", "In", "Se", "Se", "In", "Se", "In", "Se", "Se", "In", "Se", "In", "Se", "Se", "In", "Se", "In", "Se", "Se", "In", "Se", "In", "Se", "Se", "In", "Se", "In", "Se", "Se", "In", "Se", "In", "Se", "In", "In", "In", "In", "In", "In", "In", "In", "In", "In", "In", "In", "In", "In", "In", "In", "In", "In", "In", "In", "In", "In", "In", "In", "In", "In", "In", "In", "In", "In", "In", "In", "In", "In", "In", "In", "In", "In", "In", "In", "In", "In", "In", "In", "In", "In", "In", "In", "In", "In", "In", "In", "In", "In", "In", "In", "In", "In", "In", "In", "In", "In", "In", "In", "In", "In", "In", "In", "In", "In", "In", "In", "In", "In", "In", "In", "In", "In", "In", "In", "In", "In", "In", "In", "In", "In", "In", "In"], "positions_A": [[-16.085, 11.955, 17.776], [-16.101, 14.276, 19.059], [-16.081, 14.287, 21.562], [-14.068, 13.117, 23.27], [-16.081, 11.956, 24.567], [-18.098, 15.445, 17.767], [-18.112, 17.761, 19.057], [-18.095, 17.776, 21.56], [-16.084, 16.606, 23.269], [-18.095, 15.444, 24.567], [-20.111, 18.936, 17.773], [-20.122, 21.253, 19.059], [-20.109, 21.266, 21.562], [-18.098, 20.095, 23.269], [-20.11, 18.932, 24.566], [-22.128, 22.426, 17.784], [-22.126, 24.747, 19.061], [-22.122, 24.754, 21.564], [-20.111, 23.584, 23.27], [-22.124, 22.42, 24.566], [-12.058, 11.947, 17.786], [-12.064, 14.267, 19.063], [-12.052, 14.285, 21.563], [-10.042, 13.117, 23.271], [-12.054, 11.954, 24.568], [-14.072, 15.44, 17.8], [-14.072, 17.765, 19.066], [-14.066, 17.775, 21.566], [-12.056, 16.606, 23.273], [-14.069, 15.442, 24.566], [-16.084, 18.93, 17.803], [-16.086, 21.26, 19.066], [-16.08, 21.264, 21.566], [-14.069, 20.095, 23.274], [-16.084, 18.931, 24.565], [-18.1, 22.418, 17.793], [-18.109, 24.744, 19.063], [-18.094, 24.752, 21.565], [-16.082, 23.582, 23.272], [-18.097, 22.42, 24.566], [-8.027, 11.956, 17.811], [-8.016, 14.286, 19.069], [-8.023, 14.288, 21.569], [-6.012, 13.119, 23.273], [-8.026, 11.955, 24.566], [-10.043, 15.442, 17.817], [-10.031, 17.779, 19.068], [-10.037, 17.776, 21.569], [-8.025, 16.607, 23.274], [-10.041, 15.443, 24.566], [-12.055, 18.932, 17.806], [-12.056, 21.264, 19.068], [-12.051, 21.263, 21.568], [-10.039, 20.094, 23.274], [-12.054, 18.932, 24.568], [-14.069, 22.416, 17.788], [-14.079, 24.739, 19.063], [-14.065, 24.749, 21.564], [-12.054, 23.582, 23.272], [-14.068, 22.42, 24.569], [-3.999, 11.961, 17.789], [-3.997, 14.288, 19.062], [-3.996, 14.289, 21.565], [-1.984, 13.119, 23.271], [-3.998, 11.956, 24.567], [-6.013, 15.447, 17.783], [-6.012, 17.774, 19.057], [-6.01, 17.776, 21.562], [-3.998, 16.608, 23.27], [-6.01, 15.444, 24.568], [-8.025, 18.933, 17.777], [-8.027, 21.257, 19.059], [-8.024, 21.263, 21.562], [-6.012, 20.096, 23.268], [-8.023, 18.933, 24.568], [-10.041, 22.422, 17.789], [-10.032, 24.745, 19.065], [-10.037, 24.752, 21.566], [-8.027, 23.584, 23.269], [-10.039, 22.42, 24.568], [0.023, -0.006, 14.486], [-1.993, 6.952, 14.506], [-2.538, 3.799, 14.489], [-3.093, 0.624, 14.49], [-4.555, 10.759, 14.502], [-5.093, 7.599, 14.498], [-5.66, 4.44, 14.484], [-6.206, 1.261, 14.503], [-7.663, 11.401, 14.503], [-8.216, 8.24, 14.489], [-8.784, 5.073, 14.501], [-9.311, 1.902, 14.499], [-10.772, 12.047, 14.494], [-11.351, 8.882, 14.496], [-11.884, 5.714, 14.502], [-12.432, 2.531, 14.507], [-13.905, 12.684, 14.504], [-14.453, 9.522, 14.5], [-14.989, 6.337, 14.499], [-15.55, 3.155, 14.512], [-17.02, 13.317, 14.504], [-17.551, 10.142, 14.492], [-18.858, 12.05, 11.966], [-16.844, 5.074, 11.966], [-1.282, 1.903, 11.966], [-5.859, 12.684, 11.966], [-3.296, 8.879, 11.966], [-3.845, 5.708, 11.966], [-4.394, 2.537, 11.966], [-8.971, 13.319, 11.966], [-6.408, 9.513, 11.966], [-6.957, 6.342, 11.966], [-7.506, 3.171, 11.966], [-8.056, 0.0, 11.966], [-9.52, 10.148, 11.966], [-10.07, 6.976, 11.966], [-10.619, 3.805, 11.966], [-11.168, 0.634, 11.966], [-12.633, 10.782, 11.966], [-13.182, 7.611, 11.966], [-13.731, 4.44, 11.966], [-14.28, 1.268, 11.966], [-15.745, 11.416, 11.966], [-16.294, 8.245, 11.966], [-17.576, 10.148, 9.502], [-15.562, 3.171, 9.502], [0.0, 0.0, 9.502], [-4.577, 10.782, 9.502], [-2.014, 6.976, 9.502], [-2.563, 3.805, 9.502], [-3.112, 0.634, 9.502], [-7.69, 11.416, 9.502], [-5.126, 7.611, 9.502], [-5.676, 4.44, 9.502], [-6.225, 1.268, 9.502], [-10.802, 12.05, 9.502], [-8.239, 8.245, 9.502], [-8.788, 5.074, 9.502], [-9.337, 1.903, 9.502], [-13.914, 12.684, 9.502], [-11.351, 8.879, 9.502], [-11.9, 5.708, 9.502], [-12.45, 2.537, 9.502], [-17.027, 13.319, 9.502], [-14.464, 9.513, 9.502], [-15.013, 6.342, 9.502], [-16.294, 8.245, 7.0], [-14.28, 1.268, 7.0], [-18.858, 12.05, 7.0], [-3.296, 8.879, 7.0], [-16.844, 5.074, 7.0], [-1.282, 1.903, 7.0], [-5.859, 12.684, 7.0], [-6.408, 9.513, 7.0], [-3.845, 5.708, 7.0], [-4.394, 2.537, 7.0], [-8.971, 13.319, 7.0], [-9.52, 10.148, 7.0], [-6.957, 6.342, 7.0], [-7.506, 3.171, 7.0], [-8.056, 0.0, 7.0], [-12.633, 10.782, 7.0], [-10.07, 6.976, 7.0], [-10.619, 3.805, 7.0], [-11.168, 0.634, 7.0], [-15.745, 11.416, 7.0], [-13.182, 7.611, 7.0], [-13.731, 4.44, 7.0]]}, "structure_after_dft": {"cell_A": [[-4.028, 13.953, 0.0], [-16.111, 0.0, 0.0], [0.0, 0.0, 31.569]], "symbols": ["Se", "In", "Se", "In", "Se", "Se", "In", "Se", "In", "Se", "Se", "In", "Se", "In", "Se", "Se", "In", "Se", "In", "Se", "Se", "In", "Se", "In", "Se", "Se", "In", "Se", "In", "Se", "Se", "In", "Se", "In", "Se", "Se", "In", "Se", "In", "Se", "Se", "In", "Se", "In", "Se", "Se", "In", "Se", "In", "Se", "Se", "In", "Se", "In", "Se", "Se", "In", "Se", "In", "Se", "Se", "In", "Se", "In", "Se", "Se", "In", "Se", "In", "Se", "Se", "In", "Se", "In", "Se", "Se", "In", "Se", "In", "Se", "In", "In", "In", "In", "In", "In", "In", "In", "In", "In", "In", "In", "In", "In", "In", "In", "In", "In", "In", "In", "In", "In", "In", "In", "In", "In", "In", "In", "In", "In", "In", "In", "In", "In", "In", "In", "In", "In", "In", "In", "In", "In", "In", "In", "In", "In", "In", "In", "In", "In", "In", "In", "In", "In", "In", "In", "In", "In", "In", "In", "In", "In", "In", "In", "In", "In", "In", "In", "In", "In", "In", "In", "In", "In", "In", "In", "In", "In", "In", "In", "In", "In", "In", "In", "In", "In", "In", "In"], "positions_A": [[-16.087, 11.952, 17.793], [-16.101, 14.274, 19.053], [-16.085, 14.28, 21.565], [-14.067, 13.119, 23.252], [-16.083, 11.96, 24.563], [-18.104, 15.439, 17.785], [-18.112, 17.758, 19.05], [-18.099, 17.768, 21.561], [-16.083, 16.608, 23.25], [-18.096, 15.448, 24.561], [-20.119, 18.928, 17.791], [-20.117, 21.25, 19.051], [-20.113, 21.259, 21.562], [-18.097, 20.099, 23.246], [-20.109, 18.936, 24.559], [-22.13, 22.419, 17.799], [-22.124, 24.744, 19.057], [-22.127, 24.747, 21.568], [-20.11, 23.588, 23.248], [-22.122, 22.423, 24.561], [-12.059, 11.951, 17.806], [-12.063, 14.27, 19.07], [-12.055, 14.279, 21.582], [-10.041, 13.116, 23.265], [-12.057, 11.956, 24.572], [-14.072, 15.441, 17.817], [-14.072, 17.764, 19.075], [-14.067, 17.769, 21.585], [-12.056, 16.607, 23.272], [-14.074, 15.442, 24.57], [-16.084, 18.927, 17.818], [-16.088, 21.256, 19.068], [-16.081, 21.256, 21.579], [-14.069, 20.096, 23.271], [-16.089, 18.932, 24.567], [-18.099, 22.416, 17.806], [-18.107, 24.744, 19.059], [-18.097, 24.744, 21.57], [-16.082, 23.584, 23.26], [-18.1, 22.422, 24.564], [-8.03, 11.956, 17.828], [-8.017, 14.285, 19.077], [-8.028, 14.282, 21.587], [-6.012, 13.122, 23.262], [-8.025, 11.956, 24.574], [-10.042, 15.446, 17.838], [-10.035, 17.78, 19.081], [-10.042, 17.768, 21.591], [-8.025, 16.609, 23.271], [-10.04, 15.443, 24.579], [-12.057, 18.932, 17.828], [-12.058, 21.264, 19.074], [-12.057, 21.254, 21.585], [-10.039, 20.096, 23.266], [-12.053, 18.935, 24.581], [-14.073, 22.417, 17.811], [-14.078, 24.74, 19.068], [-14.07, 24.742, 21.58], [-12.053, 23.582, 23.263], [-14.069, 22.424, 24.577], [-4.003, 11.955, 17.806], [-4.001, 14.284, 19.057], [-4.003, 14.282, 21.569], [-1.984, 13.123, 23.248], [-3.994, 11.96, 24.566], [-6.018, 15.446, 17.804], [-6.018, 17.773, 19.061], [-6.02, 17.768, 21.572], [-3.997, 16.611, 23.245], [-6.005, 15.449, 24.572], [-8.033, 18.933, 17.804], [-8.028, 21.257, 19.06], [-8.032, 21.257, 21.571], [-6.012, 20.099, 23.246], [-8.019, 18.939, 24.574], [-10.046, 22.42, 17.81], [-10.036, 24.743, 19.068], [-10.044, 24.746, 21.579], [-8.026, 23.586, 23.253], [-10.036, 22.424, 24.573], [-0.0, -0.011, 14.443], [-1.997, 6.948, 14.457], [-2.554, 3.782, 14.446], [-3.114, 0.613, 14.445], [-4.565, 10.752, 14.452], [-5.109, 7.58, 14.454], [-5.677, 4.422, 14.438], [-6.218, 1.256, 14.477], [-7.668, 11.394, 14.47], [-8.229, 8.24, 14.437], [-8.793, 5.081, 14.465], [-9.318, 1.912, 14.463], [-10.78, 12.05, 14.446], [-11.356, 8.895, 14.456], [-11.895, 5.724, 14.465], [-12.43, 2.539, 14.44], [-13.905, 12.694, 14.44], [-14.469, 9.526, 14.458], [-14.997, 6.341, 14.442], [-15.547, 3.157, 14.446], [-17.027, 13.321, 14.452], [-17.572, 10.142, 14.444], [-18.858, 12.05, 11.951], [-16.844, 5.074, 11.951], [-1.282, 1.903, 11.951], [-5.859, 12.684, 11.951], [-3.296, 8.879, 11.951], [-3.845, 5.708, 11.951], [-4.394, 2.537, 11.951], [-8.971, 13.319, 11.951], [-6.408, 9.513, 11.951], [-6.957, 6.342, 11.951], [-7.506, 3.171, 11.951], [-8.056, 0.0, 11.951], [-9.52, 10.148, 11.951], [-10.07, 6.976, 11.951], [-10.619, 3.805, 11.951], [-11.168, 0.634, 11.951], [-12.633, 10.782, 11.951], [-13.182, 7.611, 11.951], [-13.731, 4.44, 11.951], [-14.28, 1.268, 11.951], [-15.745, 11.416, 11.951], [-16.294, 8.245, 11.951], [-17.576, 10.148, 9.512], [-15.562, 3.171, 9.512], [0.0, 0.0, 9.512], [-4.577, 10.782, 9.512], [-2.014, 6.976, 9.512], [-2.563, 3.805, 9.512], [-3.112, 0.634, 9.512], [-7.69, 11.416, 9.512], [-5.126, 7.611, 9.512], [-5.676, 4.44, 9.512], [-6.225, 1.268, 9.512], [-10.802, 12.05, 9.512], [-8.239, 8.245, 9.512], [-8.788, 5.074, 9.512], [-9.337, 1.903, 9.512], [-13.914, 12.684, 9.512], [-11.351, 8.879, 9.512], [-11.9, 5.708, 9.512], [-12.45, 2.537, 9.512], [-17.027, 13.319, 9.512], [-14.464, 9.513, 9.512], [-15.013, 6.342, 9.512], [-16.294, 8.245, 7.04], [-14.28, 1.268, 7.04], [-18.858, 12.05, 7.04], [-3.296, 8.879, 7.04], [-16.844, 5.074, 7.04], [-1.282, 1.903, 7.04], [-5.859, 12.684, 7.04], [-6.408, 9.513, 7.04], [-3.845, 5.708, 7.04], [-4.394, 2.537, 7.04], [-8.971, 13.319, 7.04], [-9.52, 10.148, 7.04], [-6.957, 6.342, 7.04], [-7.506, 3.171, 7.04], [-8.056, 0.0, 7.04], [-12.633, 10.782, 7.04], [-10.07, 6.976, 7.04], [-10.619, 3.805, 7.04], [-11.168, 0.634, 7.04], [-15.745, 11.416, 7.04], [-13.182, 7.611, 7.04], [-13.731, 4.44, 7.04]]}}, {"contact_thickness": "5 planes", "contact_strains": [0.012, -0.0202], "area_A2": 224.8, "weight": 0.5, "values": {"electron_barrier_eV": 0.164, "hole_barrier_eV": 1.373, "work_function_of_slab_underside_eV": 4.004, "vacuum_level_change_on_adding_sheet_eV": 1.501, "rigid_work_of_separation_J_per_m2": 0.313, "spacing_between_outer_planes_A": 3.314}, "largest_force_eV_per_A": 0.072, "structure_from_learned_potential": {"cell_A": [[-4.028, 13.953, 0.0], [-16.111, 0.0, 0.0], [0.0, 0.0, 34.093]], "symbols": ["Se", "In", "Se", "In", "Se", "Se", "In", "Se", "In", "Se", "Se", "In", "Se", "In", "Se", "Se", "In", "Se", "In", "Se", "Se", "In", "Se", "In", "Se", "Se", "In", "Se", "In", "Se", "Se", "In", "Se", "In", "Se", "Se", "In", "Se", "In", "Se", "Se", "In", "Se", "In", "Se", "Se", "In", "Se", "In", "Se", "Se", "In", "Se", "In", "Se", "Se", "In", "Se", "In", "Se", "Se", "In", "Se", "In", "Se", "Se", "In", "Se", "In", "Se", "Se", "In", "Se", "In", "Se", "Se", "In", "Se", "In", "Se", "In", "In", "In", "In", "In", "In", "In", "In", "In", "In", "In", "In", "In", "In", "In", "In", "In", "In", "In", "In", "In", "In", "In", "In", "In", "In", "In", "In", "In", "In", "In", "In", "In", "In", "In", "In", "In", "In", "In", "In", "In", "In", "In", "In", "In", "In", "In", "In", "In", "In", "In", "In", "In", "In", "In", "In", "In", "In", "In", "In", "In", "In", "In", "In", "In", "In", "In", "In", "In", "In", "In", "In", "In", "In", "In", "In", "In", "In", "In", "In", "In", "In", "In", "In", "In", "In", "In", "In", "In", "In", "In", "In", "In", "In", "In", "In", "In", "In", "In", "In", "In", "In", "In", "In", "In", "In", "In", "In", "In", "In"], "positions_A": [[-31.898, 13.916, 20.32], [-31.9, 16.242, 21.59], [-31.9, 16.242, 24.09], [-29.887, 15.075, 25.796], [-31.9, 13.912, 27.093], [-33.914, 17.402, 20.319], [-33.914, 19.725, 21.593], [-33.914, 19.729, 24.091], [-31.902, 18.563, 25.795], [-33.914, 17.4, 27.093], [-35.93, 20.888, 20.332], [-35.921, 23.214, 21.596], [-35.927, 23.218, 24.093], [-33.916, 22.05, 25.796], [-35.929, 20.888, 27.092], [-37.944, 24.375, 20.346], [-37.934, 26.708, 21.596], [-37.94, 26.707, 24.093], [-35.93, 25.539, 25.797], [-37.944, 24.376, 27.091], [-27.874, 13.915, 20.306], [-27.884, 16.232, 21.589], [-27.873, 16.243, 24.088], [-25.861, 15.074, 25.795], [-27.873, 13.912, 27.092], [-29.889, 17.405, 20.316], [-29.891, 19.725, 21.591], [-29.887, 19.732, 24.09], [-27.875, 18.563, 25.795], [-29.888, 17.4, 27.092], [-31.904, 20.894, 20.326], [-31.898, 23.218, 21.594], [-31.9, 23.22, 24.092], [-29.888, 22.051, 25.796], [-31.902, 20.888, 27.092], [-33.914, 24.382, 20.328], [-33.911, 26.71, 21.594], [-33.914, 26.708, 24.092], [-31.901, 25.539, 25.797], [-33.915, 24.376, 27.092], [-23.849, 13.91, 20.329], [-23.85, 16.235, 21.595], [-23.845, 16.242, 24.091], [-21.834, 15.074, 25.796], [-23.847, 13.911, 27.091], [-25.862, 17.399, 20.329], [-25.864, 19.726, 21.594], [-25.858, 19.731, 24.092], [-23.847, 18.562, 25.797], [-25.861, 17.399, 27.091], [-27.875, 20.887, 20.32], [-27.884, 23.211, 21.592], [-27.873, 23.218, 24.09], [-25.86, 22.05, 25.796], [-27.874, 20.888, 27.092], [-29.887, 24.376, 20.309], [-29.9, 26.697, 21.587], [-29.888, 26.706, 24.087], [-27.874, 25.538, 25.795], [-29.887, 24.376, 27.092], [-19.82, 13.912, 20.344], [-19.813, 16.244, 21.598], [-19.815, 16.242, 24.094], [-17.804, 15.074, 25.798], [-19.819, 13.911, 27.091], [-21.832, 17.398, 20.332], [-21.838, 19.726, 21.597], [-21.83, 19.729, 24.093], [-19.818, 18.562, 25.797], [-21.832, 17.399, 27.092], [-23.846, 20.883, 20.318], [-23.858, 23.205, 21.592], [-23.844, 23.216, 24.089], [-21.833, 22.05, 25.796], [-23.846, 20.887, 27.092], [-25.863, 24.372, 20.321], [-25.868, 26.693, 21.592], [-25.858, 26.705, 24.089], [-23.848, 25.538, 25.796], [-25.86, 24.375, 27.092], [0.001, 0.0, 16.981], [-2.001, 6.978, 16.982], [-2.574, 3.812, 16.982], [-3.101, 0.641, 16.982], [-4.562, 10.784, 16.983], [-5.136, 7.616, 16.986], [-5.672, 4.453, 16.983], [-6.218, 1.264, 16.994], [-7.691, 11.416, 16.995], [-8.238, 8.256, 16.986], [-8.777, 5.071, 16.985], [-9.334, 1.887, 16.995], [-10.804, 12.048, 16.991], [-11.341, 8.878, 16.979], [-11.893, 5.689, 16.987], [-12.434, 2.534, 16.979], [-13.904, 12.685, 16.976], [-14.46, 9.501, 16.982], [-14.993, 6.335, 16.981], [-15.561, 3.174, 16.979], [-17.025, 13.318, 16.976], [-17.567, 10.143, 16.98], [-18.858, 12.05, 14.48], [-16.844, 5.074, 14.48], [-1.282, 1.903, 14.48], [-5.859, 12.684, 14.48], [-3.296, 8.879, 14.48], [-3.845, 5.708, 14.48], [-4.394, 2.537, 14.48], [-8.971, 13.319, 14.48], [-6.408, 9.513, 14.48], [-6.957, 6.342, 14.48], [-7.506, 3.171, 14.48], [-8.056, 0.0, 14.48], [-9.52, 10.148, 14.48], [-10.07, 6.976, 14.48], [-10.619, 3.805, 14.48], [-11.168, 0.634, 14.48], [-12.633, 10.782, 14.48], [-13.182, 7.611, 14.48], [-13.731, 4.44, 14.48], [-14.28, 1.268, 14.48], [-15.745, 11.416, 14.48], [-16.294, 8.245, 14.48], [-17.576, 10.148, 11.995], [-15.562, 3.171, 11.995], [0.0, 0.0, 11.995], [-4.577, 10.782, 11.995], [-2.014, 6.976, 11.995], [-2.563, 3.805, 11.995], [-3.112, 0.634, 11.995], [-7.69, 11.416, 11.995], [-5.126, 7.611, 11.995], [-5.676, 4.44, 11.995], [-6.225, 1.268, 11.995], [-10.802, 12.05, 11.995], [-8.239, 8.245, 11.995], [-8.788, 5.074, 11.995], [-9.337, 1.903, 11.995], [-13.914, 12.684, 11.995], [-11.351, 8.879, 11.995], [-11.9, 5.708, 11.995], [-12.45, 2.537, 11.995], [-17.027, 13.319, 11.995], [-14.464, 9.513, 11.995], [-15.013, 6.342, 11.995], [-16.294, 8.245, 9.498], [-14.28, 1.268, 9.498], [-18.858, 12.05, 9.498], [-3.296, 8.879, 9.498], [-16.844, 5.074, 9.498], [-1.282, 1.903, 9.498], [-5.859, 12.684, 9.498], [-6.408, 9.513, 9.498], [-3.845, 5.708, 9.498], [-4.394, 2.537, 9.498], [-8.971, 13.319, 9.498], [-9.52, 10.148, 9.498], [-6.957, 6.342, 9.498], [-7.506, 3.171, 9.498], [-8.056, 0.0, 9.498], [-12.633, 10.782, 9.498], [-10.07, 6.976, 9.498], [-10.619, 3.805, 9.498], [-11.168, 0.634, 9.498], [-15.745, 11.416, 9.498], [-13.182, 7.611, 9.498], [-13.731, 4.44, 9.498], [-15.013, 6.342, 7.0], [-17.027, 13.319, 7.0], [-17.576, 10.148, 7.0], [-2.014, 6.976, 7.0], [-15.562, 3.171, 7.0], [0.0, 0.0, 7.0], [-4.577, 10.782, 7.0], [-5.126, 7.611, 7.0], [-2.563, 3.805, 7.0], [-3.112, 0.634, 7.0], [-7.69, 11.416, 7.0], [-8.239, 8.245, 7.0], [-5.676, 4.44, 7.0], [-6.225, 1.268, 7.0], [-10.802, 12.05, 7.0], [-11.351, 8.879, 7.0], [-8.788, 5.074, 7.0], [-9.337, 1.903, 7.0], [-13.914, 12.684, 7.0], [-14.464, 9.513, 7.0], [-11.9, 5.708, 7.0], [-12.45, 2.537, 7.0]]}, "structure_after_dft": {"cell_A": [[-4.028, 13.953, 0.0], [-16.111, 0.0, 0.0], [0.0, 0.0, 34.093]], "symbols": ["Se", "In", "Se", "In", "Se", "Se", "In", "Se", "In", "Se", "Se", "In", "Se", "In", "Se", "Se", "In", "Se", "In", "Se", "Se", "In", "Se", "In", "Se", "Se", "In", "Se", "In", "Se", "Se", "In", "Se", "In", "Se", "Se", "In", "Se", "In", "Se", "Se", "In", "Se", "In", "Se", "Se", "In", "Se", "In", "Se", "Se", "In", "Se", "In", "Se", "Se", "In", "Se", "In", "Se", "Se", "In", "Se", "In", "Se", "Se", "In", "Se", "In", "Se", "Se", "In", "Se", "In", "Se", "Se", "In", "Se", "In", "Se", "In", "In", "In", "In", "In", "In", "In", "In", "In", "In", "In", "In", "In", "In", "In", "In", "In", "In", "In", "In", "In", "In", "In", "In", "In", "In", "In", "In", "In", "In", "In", "In", "In", "In", "In", "In", "In", "In", "In", "In", "In", "In", "In", "In", "In", "In", "In", "In", "In", "In", "In", "In", "In", "In", "In", "In", "In", "In", "In", "In", "In", "In", "In", "In", "In", "In", "In", "In", "In", "In", "In", "In", "In", "In", "In", "In", "In", "In", "In", "In", "In", "In", "In", "In", "In", "In", "In", "In", "In", "In", "In", "In", "In", "In", "In", "In", "In", "In", "In", "In", "In", "In", "In", "In", "In", "In", "In", "In", "In", "In"], "positions_A": [[-31.899, 13.926, 20.298], [-31.897, 16.254, 21.553], [-31.906, 16.241, 24.063], [-29.884, 15.08, 25.737], [-31.892, 13.92, 27.068], [-33.914, 17.415, 20.296], [-33.908, 19.736, 21.559], [-33.918, 19.731, 24.07], [-31.9, 18.567, 25.741], [-33.907, 17.405, 27.069], [-35.929, 20.9, 20.313], [-35.916, 23.226, 21.57], [-35.927, 23.219, 24.079], [-33.914, 22.055, 25.755], [-35.925, 20.889, 27.071], [-37.943, 24.386, 20.331], [-37.926, 26.72, 21.573], [-37.944, 26.704, 24.081], [-35.929, 25.544, 25.763], [-37.947, 24.378, 27.068], [-27.882, 13.919, 20.264], [-27.882, 16.238, 21.534], [-27.875, 16.243, 24.045], [-25.858, 15.078, 25.729], [-27.869, 13.92, 27.05], [-29.893, 17.409, 20.276], [-29.885, 19.731, 21.541], [-29.888, 19.733, 24.052], [-27.873, 18.569, 25.732], [-29.882, 17.406, 27.049], [-31.903, 20.901, 20.294], [-31.889, 23.23, 21.55], [-31.903, 23.221, 24.061], [-29.885, 22.059, 25.737], [-31.894, 20.892, 27.056], [-33.913, 24.391, 20.303], [-33.908, 26.723, 21.554], [-33.919, 26.707, 24.065], [-31.898, 25.546, 25.739], [-33.907, 24.383, 27.064], [-23.849, 13.909, 20.292], [-23.847, 16.234, 21.552], [-23.84, 16.235, 24.061], [-21.832, 15.073, 25.752], [-23.851, 13.91, 27.049], [-25.857, 17.401, 20.293], [-25.861, 19.727, 21.55], [-25.853, 19.727, 24.06], [-23.844, 18.563, 25.753], [-25.864, 17.4, 27.05], [-27.87, 20.884, 20.279], [-27.884, 23.207, 21.539], [-27.873, 23.208, 24.05], [-25.857, 22.053, 25.744], [-27.874, 20.891, 27.051], [-29.885, 24.378, 20.27], [-29.91, 26.7, 21.532], [-29.896, 26.703, 24.044], [-27.87, 25.542, 25.726], [-29.88, 24.385, 27.049], [-19.814, 13.919, 20.328], [-19.805, 16.256, 21.571], [-19.813, 16.235, 24.08], [-17.802, 15.076, 25.764], [-19.821, 13.91, 27.068], [-21.826, 17.401, 20.313], [-21.833, 19.73, 21.566], [-21.827, 19.724, 24.077], [-19.815, 18.56, 25.762], [-21.834, 17.397, 27.068], [-23.841, 20.883, 20.292], [-23.854, 23.202, 21.556], [-23.84, 23.206, 24.066], [-21.831, 22.05, 25.761], [-23.849, 20.889, 27.067], [-25.859, 24.37, 20.287], [-25.872, 26.688, 21.556], [-25.857, 26.7, 24.063], [-23.848, 25.538, 25.75], [-25.865, 24.378, 27.055], [-0.004, 0.006, 16.99], [-2.006, 6.985, 16.973], [-2.58, 3.823, 16.992], [-3.107, 0.647, 16.974], [-4.566, 10.786, 16.965], [-5.143, 7.628, 16.985], [-5.677, 4.466, 16.988], [-6.215, 1.273, 16.978], [-7.698, 11.417, 16.969], [-8.252, 8.263, 16.987], [-8.783, 5.073, 16.974], [-9.332, 1.882, 16.989], [-10.81, 12.051, 16.988], [-11.356, 8.876, 16.97], [-11.897, 5.678, 16.991], [-12.44, 2.521, 16.977], [-13.917, 12.676, 16.97], [-14.468, 9.49, 16.986], [-14.998, 6.326, 16.99], [-15.57, 3.173, 16.971], [-17.038, 13.308, 16.975], [-17.567, 10.14, 17.004], [-18.858, 12.05, 14.479], [-16.844, 5.074, 14.479], [-1.282, 1.903, 14.479], [-5.859, 12.684, 14.479], [-3.296, 8.879, 14.479], [-3.845, 5.708, 14.479], [-4.394, 2.537, 14.479], [-8.971, 13.319, 14.479], [-6.408, 9.513, 14.479], [-6.957, 6.342, 14.479], [-7.506, 3.171, 14.479], [-8.056, 0.0, 14.479], [-9.52, 10.148, 14.479], [-10.07, 6.976, 14.479], [-10.619, 3.805, 14.479], [-11.168, 0.634, 14.479], [-12.633, 10.782, 14.479], [-13.182, 7.611, 14.479], [-13.731, 4.44, 14.479], [-14.28, 1.268, 14.479], [-15.745, 11.416, 14.479], [-16.294, 8.245, 14.479], [-17.576, 10.148, 12.006], [-15.562, 3.171, 12.006], [0.0, 0.0, 12.006], [-4.577, 10.782, 12.006], [-2.014, 6.976, 12.006], [-2.563, 3.805, 12.006], [-3.112, 0.634, 12.006], [-7.69, 11.416, 12.006], [-5.126, 7.611, 12.006], [-5.676, 4.44, 12.006], [-6.225, 1.268, 12.006], [-10.802, 12.05, 12.006], [-8.239, 8.245, 12.006], [-8.788, 5.074, 12.006], [-9.337, 1.903, 12.006], [-13.914, 12.684, 12.006], [-11.351, 8.879, 12.006], [-11.9, 5.708, 12.006], [-12.45, 2.537, 12.006], [-17.027, 13.319, 12.006], [-14.464, 9.513, 12.006], [-15.013, 6.342, 12.006], [-16.294, 8.245, 9.554], [-14.28, 1.268, 9.554], [-18.858, 12.05, 9.554], [-3.296, 8.879, 9.554], [-16.844, 5.074, 9.554], [-1.282, 1.903, 9.554], [-5.859, 12.684, 9.554], [-6.408, 9.513, 9.554], [-3.845, 5.708, 9.554], [-4.394, 2.537, 9.554], [-8.971, 13.319, 9.554], [-9.52, 10.148, 9.554], [-6.957, 6.342, 9.554], [-7.506, 3.171, 9.554], [-8.056, 0.0, 9.554], [-12.633, 10.782, 9.554], [-10.07, 6.976, 9.554], [-10.619, 3.805, 9.554], [-11.168, 0.634, 9.554], [-15.745, 11.416, 9.554], [-13.182, 7.611, 9.554], [-13.731, 4.44, 9.554], [-15.013, 6.342, 7.086], [-17.027, 13.319, 7.086], [-17.576, 10.148, 7.086], [-2.014, 6.976, 7.086], [-15.562, 3.171, 7.086], [0.0, 0.0, 7.086], [-4.577, 10.782, 7.086], [-5.126, 7.611, 7.086], [-2.563, 3.805, 7.086], [-3.112, 0.634, 7.086], [-7.69, 11.416, 7.086], [-8.239, 8.245, 7.086], [-5.676, 4.44, 7.086], [-6.225, 1.268, 7.086], [-10.802, 12.05, 7.086], [-11.351, 8.879, 7.086], [-8.788, 5.074, 7.086], [-9.337, 1.903, 7.086], [-13.914, 12.684, 7.086], [-14.464, 9.513, 7.086], [-11.9, 5.708, 7.086], [-12.45, 2.537, 7.086]]}}], "notes_on_the_results": {"notes": ["the sheet is polar, so its ionisation energy and affinity are those of the side that faces the contact; on the free sheet's far side the vacuum level differs from that side's by +1.36 eV, in r²SCAN", "in the slab's own method the sheet's conduction edge lies at −0.04 eV from the Fermi level, so with 0.1 eV of smearing electrons enter that band and hold the Fermi level there; the electron barrier uses HSE06's edge with its spin–orbit shift, which lies at +0.17 eV from that one"]}, "run_times": ["starting structure from the learned potential PET-MAD, 2 runs (168 to 190 atoms): 31 to 41 s each on 16 vCPUs (AMD EPYC).", "r²SCAN+rVV10 relaxation in our DFT code, 2 runs (168 to 190 atoms): 891 to 5,419 s each on 60 vCPUs (AMD EPYC).", "r²SCAN+rVV10 single point in our DFT code, 2 runs (168 to 190 atoms): 280 to 390 s each on 60 vCPUs (AMD EPYC).", "r²SCAN+rVV10 single points on the whole and its two parts in our DFT code, 2 runs (168 to 190 atoms): 672 to 1,223 s each on 60 vCPUs (AMD EPYC)."]}